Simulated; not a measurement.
{"formula": "AcGaSe2", "space_group": "P2_1/m", "property": "band gap", "method": {"name": "HSE06, without phonons or spin–orbit coupling, but for the values that name the coupling", "program": "dft", "known_error": "In our tests on 150 semiconductors to which it gave 1 to 4 eV, HSE06 missed the measured gap by 0.3 eV on average, and was up to about 1 eV too narrow in ionic ones."}, "notes": ["HSE06's band edges were sought on its k-mesh, at points where the ground state's bands lie at or near their edges, and where its own levels pointed to a narrower gap. So a place that symmetry doesn't fix is usually taken from those bands, and is only rough.", "The change that spin–orbit coupling makes to the gap is from HSE06 made self-consistent with it.", "Coordinates of k are in the reciprocal axes of the conventional cell."], "values": {"band_gap_eV": 2.28, "gap_type": "indirect", "valence_top_at": "near k = (0.27, 0, −0.52)", "conduction_bottom_at": "near k = (0.31, 0, −0.04)", "least_direct_gap_eV": 2.52, "least_direct_gap_at": "near k = (0.27, 0, −0.52)", "band_gap_with_spin_orbit_eV": 2.28, "least_direct_gap_with_spin_orbit_eV": 2.5}, "structure": {"cell": {"a": 6.065, "b": 4.473, "c": 8.381, "beta": 110.16}, "sites": [["Ga", "2e", 0.2091, 0.25, 0.1852], ["Ac", "2e", 0.3507, 0.25, 0.7053], ["Se", "2e", 0.7752, 0.25, 0.0696], ["Se", "2e", 0.7923, 0.25, 0.5797]], "relaxed_in": "r²SCAN+rVV10", "starting_structure": "a calculated one from the Alexandria database"}, "ground_state": {"method": "r²SCAN+rVV10", "program": "dft", "energy_above_hull_meV_per_atom": 57, "band_gap_eV": 2.04, "band_gap_with_spin_orbit_eV": 2.05, "magnetic_order": "none"}, "run_times": {"this_property": ["HSE06 single point with band energies, 2 runs (8 atoms): 17 s (24 k-points, bands at 3 k-points) and 39 s (50 k-points, bands at 14 k-points) on 16 vCPUs (Intel Xeon).", "HSE06+SOC single point with band energies (8 atoms, 24 k-points, bands at 3 k-points): 6.3 min on 32 vCPUs (Intel Xeon).", "Together these used 3.6 vCPU-hours."]}}